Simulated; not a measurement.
{"material": "bilayer TeO₂", "family": "bilayers of layered halides, oxides and other crystals", "design": {"layer": "TeO2"}, "joint": "bilayer TeO₂", "method": "Two layers in vacuum, at 0 K, with their atoms and lattice relaxed in r²SCAN+rVV10 (PAW, 500 eV, and 700 eV for the lattice). They are also pressed up to 1.2 Å closer and relaxed again, and the lower minimum is kept. Stiffnesses are those between the layers' centres of mass, with each plane of atoms free to move as a whole, and that for shear is the mean of two directions. The parted layers keep the joint's lattice. Where a crystal has two unlike gaps that alternate, only one is calculated. Band gaps are found on a k-mesh, where any spin–orbit shift is r²SCAN's, and any shift to HSE06 is interpolated from a mesh that may be coarser. Energies and forces have no spin–orbit coupling or dipole correction. No other stacking, magnetic order or charge-density wave is sought.", "check_against_measurements": {"summary": "The gap was compared with those of 43 bulk crystals (Crystallography Open Database), 36 of them with halogens outermost. On the 40 that gave a value it was 0.02 Å too wide on average, and 0.11 Å off in a change between two of them, against 1.0 Å for predicting none. Only three had gaps under 2 Å, which came out about 0.16 Å too narrow, and without them the error is 0.09 Å against 0.46. All but one had at most 8 atoms in a layer's cell, as only half of the list does. The comparison leaves out hydroxides, which are unchecked, and five layers with pnictogens outermost that had been compared earlier, one of which was 1.1 Å wider than its bulk crystal. The stiffnesses were compared with 13 crystals' each, nearly all from a bulk crystal's elastic constants or vibrations, which needn't be a bilayer's. A change in the shear stiffness was off by a factor of 2.3, against 2.7 for predicting none, and one in the normal stiffness by a factor of 2.6, which is no better than predicting none. Without that same pnictogen the factors are 1.5 and 1.9. The work of separation is unchecked.", "properties": {"gap between the layers": {"bar": "met", "least_change_taken_as_resolved": "0.35 Å"}}, "failed": {"normal stiffness": "an error in a change of 0.96 in the logarithm, against a bar of 0.25 and 0.88 for predicting no change"}}, "start": "The layers began as they lie in a measured crystal, of space group 61 (the Crystallography Open Database's entry 9008125; Beyer, Zeitschrift für Kristallographie 124, 228, 1967). Their gap began at 1.83 Å. Once relaxed, they were pressed 1.2 Å closer and relaxed again, which led to the same energy, within 0.002 J/m².", "spins": "The calculation has no spin polarisation.", "k_mesh": [10, 10], "values": {"normal_stiffness_GPa_per_nm": 96.6, "breathing_mode_per_cm": 38.7, "breathing_mode_share_of_rigid_motion": 0.98, "shear_stiffness_GPa_per_nm": 37.0, "shear_modes_per_cm": [20.0, 27.3], "gap_between_outermost_nuclei_angstrom": 2.075, "nearest_atoms": "Te–O", "nearest_distance_angstrom": 3.14, "work_of_separation_J_per_m2": 0.436, "rigid_pull_angstrom_and_J_per_m2": [[-0.36, 0.0956], [-0.18, 0.0202], [0.0, 0.0], [0.18, 0.0143], [0.36, 0.048], [0.54, 0.0909], [0.72, 0.1364], [0.9, 0.1805], [1.08, 0.221]], "one_layer_as_it_lies_in_the_joint": {"method": "HSE06 plus r²SCAN's spin–orbit shift", "band_gap_eV": 3.67}, "bilayer": {"method": "HSE06 plus r²SCAN's spin–orbit shift", "band_gap_eV": 3.47}}, "structure_before_relaxing": {"lattice_angstrom": [[5.464, 0.0, 0.0], [0.0, 5.607, 0.0], [0.0, 0.0, 25.92]], "symbols": ["Te", "Te", "O", "O", "O", "O", "O", "O", "Te", "Te", "O", "O", "Te", "O", "O", "O", "O", "Te", "Te", "O", "O", "Te", "O", "O"], "positions_angstrom": [[5.325, 4.924, 11.374], [0.139, 0.683, 8.529], [4.715, 4.609, 9.626], [4.251, 3.286, 12.045], [0.749, 0.998, 10.276], [3.945, 0.482, 12.045], [1.519, 5.125, 7.857], [1.213, 2.321, 7.857], [2.871, 2.12, 11.374], [2.593, 3.487, 8.529], [1.983, 3.802, 10.276], [3.481, 1.805, 9.626], [2.871, 0.683, 17.391], [1.983, 4.609, 16.294], [3.481, 0.998, 15.644], [4.251, 5.125, 18.063], [3.945, 2.321, 18.063], [2.593, 4.924, 14.546], [5.325, 3.487, 17.391], [1.213, 0.482, 13.875], [1.519, 3.286, 13.875], [0.139, 2.12, 14.546], [0.749, 1.805, 16.294], [4.715, 3.802, 15.644]], "layer": [0, 0, 0, 0, 0, 0, 0, 0, 0, 0, 0, 0, 1, 1, 1, 1, 1, 1, 1, 1, 1, 1, 1, 1]}, "structure": {"lattice_angstrom": [[5.3092, 0.0, 0.0], [0.0, 5.5843, 0.0], [0.0, 0.0, 25.92]], "symbols": ["Te", "Te", "O", "O", "O", "O", "O", "O", "Te", "Te", "O", "O", "Te", "O", "O", "O", "O", "Te", "Te", "O", "O", "Te", "O", "O"], "positions_angstrom": [[5.202, 4.883, 11.325], [0.126, 0.686, 8.459], [4.577, 4.621, 9.544], [4.203, 3.211, 11.922], [0.711, 0.965, 10.246], [3.761, 0.419, 11.922], [1.602, 5.179, 7.913], [1.052, 2.386, 7.913], [2.761, 2.091, 11.325], [2.528, 3.478, 8.459], [1.944, 3.757, 10.246], [3.387, 1.829, 9.544], [2.781, 0.686, 17.461], [1.923, 4.621, 16.376], [3.366, 0.965, 15.674], [4.257, 5.179, 18.007], [3.707, 2.386, 18.007], [2.548, 4.883, 14.595], [5.183, 3.478, 17.461], [1.106, 0.419, 13.998], [1.549, 3.211, 13.998], [0.107, 2.091, 14.595], [0.732, 1.829, 16.376], [4.598, 3.757, 15.674]], "layer": [0, 0, 0, 0, 0, 0, 0, 0, 0, 0, 0, 0, 1, 1, 1, 1, 1, 1, 1, 1, 1, 1, 1, 1]}, "run_times": ["r²SCAN+rVV10 relaxation of the lattice in the DFT code, 2 runs (24 atoms): 596 to 698 s each on 16 vCPUs (AMD EPYC).", "r²SCAN+rVV10 relaxation, 3 runs (12 to 24 atoms): 27 to 191 s each on 16 vCPUs (AMD EPYC).", "r²SCAN+rVV10 single points, 13 runs (24 atoms): 64 to 1,166 s each on 16 vCPUs (AMD EPYC, Intel Xeon).", "r²SCAN+rVV10 band edges, 4 runs (12 to 24 atoms): 11 to 44 s each on 16 vCPUs (AMD EPYC).", "r²SCAN spin–orbit band edges (12 atoms): 127 s on 16 vCPUs (AMD EPYC).", "HSE06 band edges, 2 runs (12 to 24 atoms): 392 to 696 s each on 16 vCPUs (AMD EPYC).", "r²SCAN spin–orbit band edges (24 atoms): 251 s on 60 vCPUs (AMD EPYC)."]}